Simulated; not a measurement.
{"formula": "CrSb2", "space_group": "Pnnm", "property": "sound speeds, the Debye temperature, and rough estimates of the thermal conductivity", "method": {"name": "Christoffel's equation for sound, starting from the crystal as relaxed in AM05", "program": "VASP 6.6.1", "run_in": "AM05", "by_quantity": ["Debye temperature, longitudinal speed of sound, transverse speed of sound: AM05, from the elastic constants"], "in_general": "The elastic constants, from strained cells in the ground state's own method, give the speeds and the Debye temperature. Cahill's model gives the conductivity of a glass, and Slack's formula a rough one for the crystal, with no scattering calculated and the anharmonicity guessed from Poisson's ratio. In our test on 51 measured crystals, with r²SCAN's elastic constants, Slack's was typically off by a factor of 2.6, either way. The ground state's own program gives the stresses. Our own scripts fit the elastic constants to them, and apply the published formulas."}, "structure": {"cell": {"a": 5.966, "b": 6.789, "c": 3.229}, "sites": [["Cr", "2a", 0, 0, 0], ["Sb", "4g", 0.183, 0.3612, 0]], "relaxed_in": "AM05", "starting_structure": "a measured one from the Crystallography Open Database"}, "values": {"longitudinal_sound_speed_of_a_polycrystal_in_km/s": 4.46, "shear_sound_speed_of_a_polycrystal_in_km/s": 2.6, "Debye_mean_of_the_sound_speeds_in_km/s": 2.86, "highest_sound_speed_in_any_direction_in_km/s": 4.98, "lowest_sound_speed_in_any_direction_in_km/s": 1.98, "acoustic_impedance_of_a_polycrystal_in_MRayl": 33.4, "Debye_temperature_from_the_elastic_constants_in_K": 305, "least_lattice_thermal_conductivity_at_300_K_by_Cahill's_model_in_W/(m_K)": 0.65, "lattice_thermal_conductivity_at_300_K_by_Slack's_formula_in_W/(m_K)": null}, "notes_on_the_results": {"notes": ["Sound, from the elastic constants by VASP's AM05: in a polycrystal 4.46 km/s lengthwise and 2.60 in shear, from a bulk modulus of 81.2 GPa, a shear modulus of 50.9 GPa and a density of 7.50 g/cm³. Its acoustic impedance is 33.4 MRayl.", "The three waves' speeds in km/s are 4.51, 3.12 and 2.82 along a; 4.74, 3.12 and 1.98 along b; 4.28, 2.82 and 1.98 along c. Over all directions they range from 1.98 to 4.98.", "Debye temperature: 305 K, from a mean speed of 2.86 km/s, which is over the single crystal's directions and weights the slowest waves most.", "Cahill's model gives 0.65 W/(m K) at 300 K for the conductivity that its lattice would have as a glass, which is roughly the least that it could have.", "In AM05 it is a metal, whose electrons carry and scatter heat, so Slack's estimate is left out."]}, "run_times": {"this_calculation": ["The learned potential PET-OMat, finite-difference Hessian to precondition DFT's relaxation, 9 runs (12 atoms): 7 to 10 s each on 4 vCPUs (Intel Xeon), summing to 73 s.", "VASP, AM05 relaxation in a fixed cell for the elastic constants, 9 runs (12 atoms, 567 k-points, spin-polarised): from 31 min (2 steps) to 4.7 h (4 steps) on 16 vCPUs, summing to 21 h.", "Together these used 330 vCPU-hours."]}}